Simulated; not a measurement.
{"series": "Single impacts of Ar at 50 eV on a rearranged form of amorphous Si₃N₄ with NH₂ and NH, at 75° from the normal", "what_changes": "the aim, and with it the azimuth", "about": "These values are gathered from the members' own records, and the series may have further members that aren't given here. A pair of members is compared in the methods that have both. The methods disagree on it if two put it in opposite orders, each by more than any stated margin, and it's otherwise too close to tell if one is within that margin. Signs are counted likewise. A percentage is null where the mean size is within the margin. Agreement between methods doesn't show that they're right.", "quantities": [{"quantity": "the share of its energy that the projectile takes away, in %", "methods_and_checks": ["Each value is from one trajectory of a neutral atom into a slab at rest, by Born–Oppenheimer dynamics in VASP in the functional that is named. It hasn't been checked against measurements. The periodic cells are small, which can change what leaves and the damage. Such cells were tested against much larger ones with Ar, on a learned potential. Where either cell lost an atom off its top, both lost as many in about 70%. The counts of broken bonds differed by 28% of their mean. Bonds are judged by distance."], "members": [{"member": "point 1 of an evenly scattered sequence", "note": "In r²SCAN: The Ar is reflected, and keeps 7.25 eV (14.5% of its energy). Knocked off the top: NH₂ and NH₂. Once relaxed, atoms of the slab that have moved by over 1 Å: 2 H (the deepest began 1.4 Å beneath the host's top), of which 2 took a like atom's place (2 with no change of bonds, as when a group turns). The furthest move is 1.71 Å. Bonds between its remaining atoms that are broken: none. New ones: none. Its own record lists a doubt.", "r²SCAN": 14.5}, {"member": "point 2 of an evenly scattered sequence", "note": "In r²SCAN: The Ar is reflected, and keeps 41.56 eV (83.1% of its energy). Nothing else leaves within 197 fs. No bond is left broken or new.", "r²SCAN": 83.1}]}, {"quantity": "the projectile's greatest depth beneath the host's highest atom, in Å", "methods_and_checks": ["Each value is from one trajectory of a neutral atom into a slab at rest, by Born–Oppenheimer dynamics in VASP in the functional that is named. It hasn't been checked against measurements."], "members": [{"member": "point 1 of an evenly scattered sequence", "note": "Its own record lists a doubt.", "r²SCAN": 0.48}, {"member": "point 2 of an evenly scattered sequence", "r²SCAN": -0.14}]}, {"quantity": "the greatest kinetic energy of any of the slab's atoms, in eV", "methods_and_checks": ["Each value is from one trajectory of a neutral atom into a slab at rest, by Born–Oppenheimer dynamics in VASP in the functional that is named. It hasn't been checked against measurements."], "members": [{"member": "point 1 of an evenly scattered sequence", "note": "Its own record lists a doubt.", "r²SCAN": 17.21}, {"member": "point 2 of an evenly scattered sequence", "r²SCAN": 1.91}]}, {"quantity": "the potential energy at the step with the greatest force on the projectile, in eV", "methods_and_checks": ["Single points in VASP on structures from one r²SCAN trajectory for each member, counted from the slab at rest and the projectile far away. All the methods share those structures, and what an impact leaves is partly chance, so their agreement doesn't make a jump between members a trend. No such energy has been checked against a measurement."], "members": [{"member": "point 1 of an evenly scattered sequence", "note": "Its own record lists a doubt.", "r²SCAN": 14.34, "r²SCAN+rVV10": 14.16, "PBEsol": 13.4, "RPBE": 14.68}, {"member": "point 2 of an evenly scattered sequence", "r²SCAN": 5.48, "r²SCAN+rVV10": 5.37, "PBEsol": 5.09, "RPBE": 5.72}], "agreement": {"margin": 0.2, "all methods": {"on_each_member's_sign": {"agree": 2, "disagree": 0}, "on_each_pair's_order": {"agree": 1, "disagree": 0}}, "r²SCAN+rVV10 against r²SCAN": {"on_each_member's_sign": {"agree": 2, "disagree": 0}, "on_each_pair's_order": {"agree": 1, "disagree": 0}, "mean_difference": -0.145, "mean_absolute_difference_as_percent_of_the_mean_size": 1.5, "mean_absolute_difference_in_changes_between_members_as_percent_of_their_mean_size": 0.8}, "PBEsol against r²SCAN": {"on_each_member's_sign": {"agree": 2, "disagree": 0}, "on_each_pair's_order": {"agree": 1, "disagree": 0}, "mean_difference": -0.665, "mean_absolute_difference_as_percent_of_the_mean_size": 6.7, "mean_absolute_difference_in_changes_between_members_as_percent_of_their_mean_size": 6.2}, "RPBE against r²SCAN": {"on_each_member's_sign": {"agree": 2, "disagree": 0}, "on_each_pair's_order": {"agree": 1, "disagree": 0}, "mean_difference": 0.29, "mean_absolute_difference_as_percent_of_the_mean_size": 2.9, "mean_absolute_difference_in_changes_between_members_as_percent_of_their_mean_size": 1.1}}}]}